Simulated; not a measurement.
{"material": "amorphous Ge₀.₆Ti₀.₄O₂ on GaN", "family": "amorphous insulators on GaN and silicon carbide", "design": {"channel": "GaN", "host": "Ge", "guest": "Ti", "share": 0.4, "nitrogen": 0}, "what": "one periodic stack of amorphous Ge₀.₆Ti₀.₄O₂ and GaN(0001), with two interfaces", "formula": "Ga120Ti16Ge24H18N120O89", "method": "Quenched from the melt with the learned potential PET-MAD, and partly relaxed in r²SCAN with the channel's inner planes held. The barriers use this stack's line-up, HSE06 edges for the channel, and dielectric-dependent PBE0 edges for the vibrating glass. The channel is two mirrored halves, whose backs are capped with hydrogen and face each other across a gap.", "check_against_measurements": {"summary": "Barriers for holes were compared with 18 photoemission values from three groups, mostly of simple oxides on GaN. A change of insulator within one group's values was 0.63 eV off, against 1.03 eV for predicting no change, but among the metal oxides alone it was hardly better than predicting no change. Barriers for electrons failed the same check (1.6 eV off, no better than no change), and oxynitrides, the interface's own dipole and the other properties are unchecked.", "properties": {"barrier for holes": {"bar": "missed, with an error in a change of 0.63 eV, where 0.5 was allowed and predicting no change gives 1.03", "least_change_taken_as_resolved": "0.65 eV"}}, "failed": {"barrier for electrons": "an error in a change of 1.63 eV, against a bar of 0.50 and 1.60 for predicting no change"}}, "known_limit": "Against 12 measured cases on GaN and SiC, ten of this method's conduction edges were within about 0.8 eV, as often high as low. MgO's was about 3 eV too low, and that of an oxide of Al and Ti 1.5 eV too high. So a change in the barrier for electrons between insulators was no better than predicting none.", "caveats": ["By our own rule, a cell is partly crystallised if its cations' strongest Bragg peak is over half a perfect crystal's. Glassy ones have 0.15 to 0.4 of it, and some lie between.", "The hybrid's gaps of these glasses can miss those of real films by about 2 eV either way. Silica's is 9.9 eV against a measured 8.9 (Afanas'ev and Stesmans, 2000), and MgO's barriers on GaN are 2.3 eV for holes and 0.1 for electrons, against a measured 1.2 and 2.8 (Supardan and colleagues, 2019)."], "quench_ps": 13.8, "partly_crystallised": false, "strongest_bragg_peak_of_the_cations": 0.239, "barriers_ev": {"electrons": 1.815, "holes": 1.57}, "r2scan_gap_at_one_k_point_ev": 2.388, "largest_force_left_ev_angstrom": 0.156, "structure_from_learned_potential": {"lattice_angstrom": [[9.567, 5.524, 0.0], [-9.567, 5.524, 0.0], [0.0, 0.0, 48.954]], "sites_fractional": [["Ga", 0.9966, 0.5006, 0.5749], ["Ga", 0.1633, 0.8371, 0.5747], ["Ga", 0.9938, 0.9996, 0.5706], ["Ga", 0.1593, 0.334, 0.5734], ["Ga", 0.3411, 0.6747, 0.5775], ["Ga", 0.3251, 0.1662, 0.5739], ["Ga", 0.4929, 0.4993, 0.5718], ["Ga", 0.6636, 0.8343, 0.5703], ["Ga", 0.4969, 0.0055, 0.5707], ["Ga", 0.664, 0.3385, 0.5737], ["Ga", 0.8286, 0.667, 0.5718], ["Ga", 0.8266, 0.1667, 0.5713], ["N", 0.1686, 0.6698, 0.5635], ["N", 0.3274, 0.0025, 0.5599], ["N", 0.1611, 0.1694, 0.5597], ["N", 0.3251, 0.5031, 0.5606], ["N", 0.4976, 0.8373, 0.5597], ["N", 0.4937, 0.3313, 0.5605], ["N", 0.6587, 0.6643, 0.5588], ["N", 0.8293, 0.003, 0.5586], ["N", 0.6656, 0.1733, 0.5591], ["N", 0.8333, 0.5021, 0.5601], ["N", 0.9973, 0.8332, 0.5592], ["N", 0.9948, 0.3336, 0.5602], ["Ga", 0.1677, 0.6673, 0.5219], ["Ga", 0.3316, 0.0003, 0.5202], ["Ga", 0.1666, 0.1676, 0.52], ["Ga", 0.3318, 0.5011, 0.5206], ["Ga", 0.4986, 0.8328, 0.52], ["Ga", 0.4992, 0.3325, 0.5204], ["Ga", 0.6657, 0.6658, 0.5194], ["Ga", 0.8331, 0.0007, 0.5192], ["Ga", 0.6668, 0.1681, 0.5196], ["Ga", 0.8337, 0.5, 0.5204], ["Ga", 0.0003, 0.8328, 0.5198], ["Ga", 0.9998, 0.3338, 0.5202], ["N", 0.0, 0.5, 0.507], ["N", 0.1667, 0.8333, 0.507], ["N", 0.0, 0.0, 0.507], ["N", 0.1667, 0.3333, 0.507], ["N", 0.3333, 0.6667, 0.507], ["N", 0.3333, 0.1667, 0.507], ["N", 0.5, 0.5, 0.507], ["N", 0.6667, 0.8333, 0.507], ["N", 0.5, 0.0, 0.507], ["N", 0.6667, 0.3333, 0.507], ["N", 0.8333, 0.6667, 0.507], ["N", 0.8333, 0.1667, 0.507], ["Ga", 0.0, 0.5, 0.467], ["Ga", 0.1667, 0.8333, 0.467], ["Ga", 0.0, 0.0, 0.467], ["Ga", 0.1667, 0.3333, 0.467], ["Ga", 0.3333, 0.6667, 0.467], ["Ga", 0.3333, 0.1667, 0.467], ["Ga", 0.5, 0.5, 0.467], ["Ga", 0.6667, 0.8333, 0.467], ["Ga", 0.5, 0.0, 0.467], ["Ga", 0.6667, 0.3333, 0.467], ["Ga", 0.8333, 0.6667, 0.467], ["Ga", 0.8333, 0.1667, 0.467], ["N", 0.1667, 0.6667, 0.454], ["N", 0.3333, 1.0, 0.454], ["N", 0.1667, 0.1667, 0.454], ["N", 0.3333, 0.5, 0.454], ["N", 0.5, 0.8333, 0.454], ["N", 0.5, 0.3333, 0.454], ["N", 0.6667, 0.6667, 0.454], ["N", 0.8333, 1.0, 0.454], ["N", 0.6667, 0.1667, 0.454], ["N", 0.8333, 0.5, 0.454], ["N", 0.0, 0.8333, 0.454], ["N", 1.0, 0.3333, 0.454], ["Ga", 0.1667, 0.6667, 0.414], ["Ga", 0.3333, 1.0, 0.414], ["Ga", 0.1667, 0.1667, 0.414], ["Ga", 0.3333, 0.5, 0.414], ["Ga", 0.5, 0.8333, 0.414], ["Ga", 0.5, 0.3333, 0.414], ["Ga", 0.6667, 0.6667, 0.414], ["Ga", 0.8333, 1.0, 0.414], ["Ga", 0.6667, 0.1667, 0.414], ["Ga", 0.8333, 0.5, 0.414], ["Ga", 0.0, 0.8333, 0.414], ["Ga", 1.0, 0.3333, 0.414], ["N", 0.0, 0.5, 0.4009], ["N", 0.1667, 0.8333, 0.4009], ["N", 0.0, 0.0, 0.4009], ["N", 0.1667, 0.3333, 0.4009], ["N", 0.3333, 0.6667, 0.4009], ["N", 0.3333, 0.1667, 0.4009], ["N", 0.5, 0.5, 0.4009], ["N", 0.6667, 0.8333, 0.4009], ["N", 0.5, 0.0, 0.4009], ["N", 0.6667, 0.3333, 0.4009], ["N", 0.8333, 0.6667, 0.4009], ["N", 0.8333, 0.1667, 0.4009], ["Ga", 0.0, 0.5, 0.3609], ["Ga", 0.1667, 0.8333, 0.3609], ["Ga", 0.0, 0.0, 0.3609], ["Ga", 0.1667, 0.3333, 0.3609], ["Ga", 0.3333, 0.6667, 0.3609], ["Ga", 0.3333, 0.1667, 0.3609], ["Ga", 0.5, 0.5, 0.3609], ["Ga", 0.6667, 0.8333, 0.3609], ["Ga", 0.5, 0.0, 0.3609], ["Ga", 0.6667, 0.3333, 0.3609], ["Ga", 0.8333, 0.6667, 0.3609], ["Ga", 0.8333, 0.1667, 0.3609], ["N", 0.1667, 0.6667, 0.3479], ["N", 0.3333, 1.0, 0.3479], ["N", 0.1667, 0.1667, 0.3479], ["N", 0.3333, 0.5, 0.3479], ["N", 0.5, 0.8333, 0.3479], ["N", 0.5, 0.3333, 0.3479], ["N", 0.6667, 0.6667, 0.3479], ["N", 0.8333, 1.0, 0.3479], ["N", 0.6667, 0.1667, 0.3479], ["N", 0.8333, 0.5, 0.3479], ["N", 0.0, 0.8333, 0.3479], ["N", 1.0, 0.3333, 0.3479], ["H", 0.3333, 1.0, 0.327], ["H", 0.1667, 0.1667, 0.327], ["H", 0.3333, 0.5, 0.327], ["H", 0.5, 0.8333, 0.327], ["H", 0.6667, 0.6667, 0.327], ["H", 0.6667, 0.1667, 0.327], ["H", 0.8333, 0.5, 0.327], ["H", 0.0, 0.8333, 0.327], ["H", 1.0, 0.3333, 0.327], ["Ga", 0.0019, 0.498, 0.0012], ["Ga", 0.1614, 0.8289, 0.9998], ["Ga", 0.0094, 0.0055, 0.9948], ["Ga", 0.1595, 0.33, 0.0002], ["Ga", 0.3304, 0.6681, 0.0021], ["Ga", 0.3386, 0.1685, 0.9984], ["Ga", 0.4949, 0.5021, 0.0039], ["Ga", 0.6626, 0.829, 0.9979], ["Ga", 0.4936, 0.9953, 0.0011], ["Ga", 0.6735, 0.33, 0.0044], ["Ga", 0.8237, 0.6587, 0.9994], ["Ga", 0.8308, 0.1638, 0.0002], ["N", 0.1653, 0.6658, 0.0144], ["N", 0.3271, 0.9985, 0.013], ["N", 0.1721, 0.1676, 0.0121], ["N", 0.3255, 0.4983, 0.014], ["N", 0.5, 0.8318, 0.0134], ["N", 0.5042, 0.3361, 0.0132], ["N", 0.6637, 0.6681, 0.0142], ["N", 0.8351, 0.996, 0.0099], ["N", 0.6627, 0.1586, 0.0145], ["N", 0.8378, 0.5013, 0.0141], ["N", 0.9927, 0.8307, 0.0107], ["N", 0.9938, 0.3294, 0.0144], ["Ga", 0.1664, 0.6669, 0.0536], ["Ga", 0.3321, 1.0, 0.0528], ["Ga", 0.1671, 0.1659, 0.0521], ["Ga", 0.3311, 0.4994, 0.0537], ["Ga", 0.5009, 0.8333, 0.0531], ["Ga", 0.4996, 0.3328, 0.0534], ["Ga", 0.6674, 0.6681, 0.0534], ["Ga", 0.8344, 0.9989, 0.0514], ["Ga", 0.6665, 0.1647, 0.0538], ["Ga", 0.8352, 0.5016, 0.0536], ["Ga", 0.9989, 0.8338, 0.0515], ["Ga", 0.9992, 0.3329, 0.0534], ["N", 0.0, 0.5, 0.0661], ["N", 0.1667, 0.8333, 0.0661], ["N", 0.0, 0.0, 0.0661], ["N", 0.1667, 0.3333, 0.0661], ["N", 0.3333, 0.6667, 0.0661], ["N", 0.3333, 0.1667, 0.0661], ["N", 0.5, 0.5, 0.0661], ["N", 0.6667, 0.8333, 0.0661], ["N", 0.5, 0.0, 0.0661], ["N", 0.6667, 0.3333, 0.0661], ["N", 0.8333, 0.6667, 0.0661], ["N", 0.8333, 0.1667, 0.0661], ["Ga", 0.0, 0.5, 0.1061], ["Ga", 0.1667, 0.8333, 0.1061], ["Ga", 0.0, 0.0, 0.1061], ["Ga", 0.1667, 0.3333, 0.1061], ["Ga", 0.3333, 0.6667, 0.1061], ["Ga", 0.3333, 0.1667, 0.1061], ["Ga", 0.5, 0.5, 0.1061], ["Ga", 0.6667, 0.8333, 0.1061], ["Ga", 0.5, 0.0, 0.1061], ["Ga", 0.6667, 0.3333, 0.1061], ["Ga", 0.8333, 0.6667, 0.1061], ["Ga", 0.8333, 0.1667, 0.1061], ["N", 0.1667, 0.6667, 0.1192], ["N", 0.3333, 1.0, 0.1192], ["N", 0.1667, 0.1667, 0.1192], ["N", 0.3333, 0.5, 0.1192], ["N", 0.5, 0.8333, 0.1192], ["N", 0.5, 0.3333, 0.1192], ["N", 0.6667, 0.6667, 0.1192], ["N", 0.8333, 1.0, 0.1192], ["N", 0.6667, 0.1667, 0.1192], ["N", 0.8333, 0.5, 0.1192], ["N", 0.0, 0.8333, 0.1192], ["N", 1.0, 0.3333, 0.1192], ["Ga", 0.1667, 0.6667, 0.1592], ["Ga", 0.3333, 1.0, 0.1592], ["Ga", 0.1667, 0.1667, 0.1592], ["Ga", 0.3333, 0.5, 0.1592], ["Ga", 0.5, 0.8333, 0.1592], ["Ga", 0.5, 0.3333, 0.1592], ["Ga", 0.6667, 0.6667, 0.1592], ["Ga", 0.8333, 1.0, 0.1592], ["Ga", 0.6667, 0.1667, 0.1592], ["Ga", 0.8333, 0.5, 0.1592], ["Ga", 0.0, 0.8333, 0.1592], ["Ga", 1.0, 0.3333, 0.1592], ["N", 0.0, 0.5, 0.1722], ["N", 0.1667, 0.8333, 0.1722], ["N", 0.0, 0.0, 0.1722], ["N", 0.1667, 0.3333, 0.1722], ["N", 0.3333, 0.6667, 0.1722], ["N", 0.3333, 0.1667, 0.1722], ["N", 0.5, 0.5, 0.1722], ["N", 0.6667, 0.8333, 0.1722], ["N", 0.5, 0.0, 0.1722], ["N", 0.6667, 0.3333, 0.1722], ["N", 0.8333, 0.6667, 0.1722], ["N", 0.8333, 0.1667, 0.1722], ["Ga", 0.0, 0.5, 0.2122], ["Ga", 0.1667, 0.8333, 0.2122], ["Ga", 0.0, 0.0, 0.2122], ["Ga", 0.1667, 0.3333, 0.2122], ["Ga", 0.3333, 0.6667, 0.2122], ["Ga", 0.3333, 0.1667, 0.2122], ["Ga", 0.5, 0.5, 0.2122], ["Ga", 0.6667, 0.8333, 0.2122], ["Ga", 0.5, 0.0, 0.2122], ["Ga", 0.6667, 0.3333, 0.2122], ["Ga", 0.8333, 0.6667, 0.2122], ["Ga", 0.8333, 0.1667, 0.2122], ["N", 0.1667, 0.6667, 0.2253], ["N", 0.3333, 1.0, 0.2253], ["N", 0.1667, 0.1667, 0.2253], ["N", 0.3333, 0.5, 0.2253], ["N", 0.5, 0.8333, 0.2253], ["N", 0.5, 0.3333, 0.2253], ["N", 0.6667, 0.6667, 0.2253], ["N", 0.8333, 1.0, 0.2253], ["N", 0.6667, 0.1667, 0.2253], ["N", 0.8333, 0.5, 0.2253], ["N", 0.0, 0.8333, 0.2253], ["N", 1.0, 0.3333, 0.2253], ["H", 0.3333, 1.0, 0.2461], ["H", 0.1667, 0.1667, 0.2461], ["H", 0.3333, 0.5, 0.2461], ["H", 0.5, 0.8333, 0.2461], ["H", 0.6667, 0.6667, 0.2461], ["H", 0.6667, 0.1667, 0.2461], ["H", 0.8333, 0.5, 0.2461], ["H", 0.0, 0.8333, 0.2461], ["H", 1.0, 0.3333, 0.2461], ["Ti", 0.7567, 0.7911, 0.8544], ["O", 0.5346, 0.5251, 0.6988], ["O", 0.1671, 0.8767, 0.6116], ["Ge", 0.1613, 0.6554, 0.9483], ["O", 0.6435, 0.1041, 0.7784], ["O", 0.6357, 0.2058, 0.654], ["O", 0.9788, 0.0515, 0.778], ["O", 0.8935, 0.0431, 0.6795], ["O", 0.025, 0.7258, 0.6867], ["Ti", 0.5219, 0.1018, 0.6948], ["O", 0.166, 0.873, 0.8666], ["O", 0.5058, 0.0457, 0.6067], ["Ti", 0.4078, 0.343, 0.6892], ["Ti", 0.26, 0.72, 0.7452], ["Ti", 0.6244, 0.7085, 0.6928], ["Ge", 0.7807, 0.2699, 0.7868], ["O", 0.6133, 0.4237, 0.9193], ["O", 0.4378, 0.4717, 0.608], ["O", 0.4, 0.814, 0.7697], ["Ge", 0.2162, 0.2913, 0.8422], ["Ge", 0.6413, 0.3656, 0.6447], ["O", 0.2262, 0.3953, 0.8698], ["Ti", 0.323, 0.342, 0.6298], ["O", 0.2141, 0.1401, 0.8532], ["O", 0.7565, 0.4209, 0.8682], ["O", 0.6627, 0.6506, 0.8293], ["O", 0.6706, 0.3632, 0.6103], ["O", 0.0694, 0.25, 0.8219], ["O", 0.6088, 0.953, 0.6487], ["O", 0.7562, 0.6886, 0.8835], ["O", 0.1261, 0.5379, 0.7498], ["O", 0.5076, 0.3113, 0.7564], ["O", 0.2939, 0.4027, 0.6632], ["Ge", 0.7392, 0.2388, 0.9417], ["O", 0.0516, 0.9789, 0.9024], ["O", 0.6735, 0.7409, 0.6504], ["O", 0.9405, 0.9064, 0.8477], ["O", 0.4388, 0.5606, 0.9122], ["O", 0.6476, 0.7815, 0.7271], ["Ge", 0.3679, 0.162, 0.7418], ["O", 0.1771, 0.6162, 0.6703], ["O", 0.0327, 0.4977, 0.9635], ["O", 0.1615, 0.0639, 0.6648], ["O", 0.4104, 0.1998, 0.9618], ["O", 0.4718, 0.9735, 0.9644], ["O", 0.5261, 0.2692, 0.693], ["O", 0.0434, 0.0032, 0.7192], ["Ge", 0.686, 0.2845, 0.8444], ["O", 0.966, 0.2695, 0.7192], ["Ti", 0.5359, 0.4601, 0.8287], ["Ge", 0.5571, 0.951, 0.8568], ["O", 0.4478, 0.0704, 0.729], ["Ge", 0.047, 0.2261, 0.787], ["O", 0.952, 0.8567, 0.649], ["O", 0.8841, 0.3459, 0.9225], ["O", 0.3263, 0.7119, 0.7114], ["O", 0.7719, 0.508, 0.6623], ["O", 0.5098, 0.9083, 0.8227], ["Ti", 0.2149, 0.7809, 0.6923], ["O", 0.1683, 0.4567, 0.9219], ["O", 0.816, 0.1766, 0.6116], ["O", 0.9702, 0.9792, 0.608], ["Ti", 0.5603, 0.919, 0.7877], ["Ti", 0.2907, 0.5642, 0.6828], ["O", 0.7379, 0.582, 0.9661], ["O", 0.9354, 0.2831, 0.7749], ["Ge", 0.091, 0.9801, 0.8679], ["O", 0.9808, 0.1687, 0.9194], ["O", 0.6806, 0.8996, 0.8624], ["O", 0.3195, 0.6591, 0.9624], ["Ge", 0.98, 0.3257, 0.6269], ["Ti", 0.6687, 0.5003, 0.8855], ["Ge", 0.0174, 0.3208, 0.9388], ["Ti", 0.2644, 0.8505, 0.8936], ["O", 0.3586, 0.9465, 0.68], ["O", 0.4595, 0.4833, 0.9655], ["O", 0.82, 0.1712, 0.9628], ["O", 0.7766, 0.5009, 0.7207], ["O", 0.225, 0.0528, 0.7632], ["O", 0.612, 0.7736, 0.9612], ["O", 0.9034, 0.808, 0.7572], ["Ge", 0.8469, 0.6096, 0.6918], ["O", 0.6873, 0.3254, 0.9662], ["O", 0.5126, 0.4362, 0.8654], ["O", 0.2496, 0.4462, 0.712], ["O", 0.6495, 0.5826, 0.7651], ["O", 0.9439, 0.3025, 0.6616], ["O", 0.6742, 0.8447, 0.7819], ["Ge", 0.0927, 0.1059, 0.928], ["O", 0.1787, 0.3167, 0.7624], ["O", 0.8083, 0.2829, 0.8222], ["O", 0.4699, 0.3372, 0.6498], ["O", 0.7808, 0.4153, 0.7731], ["Ge", 0.1192, 0.387, 0.7368], ["O", 0.5851, 0.3273, 0.8225], ["Ti", 0.4616, 0.6314, 0.9468], ["O", 0.27, 0.1668, 0.6111], ["Ge", 0.8725, 0.1837, 0.6902], ["O", 0.1711, 0.6917, 0.9139], ["O", 0.1538, 0.7928, 0.9635], ["O", 0.4688, 0.7038, 0.6708], ["Ge", 0.2739, 0.4061, 0.9043], ["O", 0.31, 0.9895, 0.9178], ["O", 0.6861, 0.8492, 0.6077], ["Ge", 0.5416, 0.7796, 0.6361], ["Ti", 0.9936, 0.9558, 0.6841], ["O", 0.8058, 0.6698, 0.6081], ["O", 0.128, 0.317, 0.6132], ["O", 0.4178, 0.857, 0.879], ["Ge", 0.6414, 0.0954, 0.6289], ["O", 0.1103, 0.2905, 0.965], ["O", 0.9901, 0.4717, 0.6122], ["O", 0.3963, 0.7038, 0.6143], ["O", 0.5882, 0.1526, 0.9226], ["Ge", 0.8143, 0.81, 0.6251], ["Ge", 0.0459, 0.9808, 0.7543], ["Ge", 0.434, 0.0744, 0.9428], ["O", 0.8119, 0.7502, 0.694], ["Ge", 0.678, 0.4519, 0.7515], ["O", 0.604, 0.1263, 0.862], ["Ge", 0.7247, 0.7621, 0.7579], ["Ti", 0.5934, 0.424, 0.9542], ["O", 0.1832, 0.8095, 0.7293], ["Ti", 0.1243, 0.9901, 0.6292], ["O", 0.068, 0.0166, 0.9591], ["O", 0.2616, 0.2523, 0.9178], ["O", 0.6986, 0.1208, 0.699], ["O", 0.3547, 0.3914, 0.8197], ["O", 0.3045, 0.2308, 0.7166]]}, "structure_after_r2scan": {"lattice_angstrom": [[9.567, 5.524, 0.0], [-9.567, 5.524, 0.0], [0.0, 0.0, 48.954]], "sites_fractional": [["Ga", 0.0009, 0.4989, 0.5752], ["Ga", 0.1672, 0.8349, 0.5744], ["Ga", 0.9981, 0.9987, 0.571], ["Ga", 0.1638, 0.3328, 0.5734], ["Ga", 0.3461, 0.6736, 0.5776], ["Ga", 0.3293, 0.1649, 0.5734], ["Ga", 0.4972, 0.4987, 0.5718], ["Ga", 0.6676, 0.833, 0.5704], ["Ga", 0.501, 0.004, 0.5709], ["Ga", 0.6682, 0.3373, 0.5737], ["Ga", 0.8328, 0.6653, 0.5714], ["Ga", 0.8307, 0.166, 0.5712], ["N", 0.1724, 0.6679, 0.5634], ["N", 0.3319, 0.0014, 0.5599], ["N", 0.165, 0.1681, 0.5597], ["N", 0.3294, 0.5019, 0.5608], ["N", 0.5016, 0.836, 0.5597], ["N", 0.498, 0.3308, 0.5605], ["N", 0.6629, 0.6633, 0.5588], ["N", 0.8335, 0.002, 0.5588], ["N", 0.669, 0.172, 0.5592], ["N", 0.8373, 0.5002, 0.5601], ["N", 0.0016, 0.8329, 0.5591], ["N", 0.9989, 0.3324, 0.5602], ["Ga", 0.1681, 0.6669, 0.5219], ["Ga", 0.3324, 0.0002, 0.5202], ["Ga", 0.1668, 0.1674, 0.52], ["Ga", 0.3323, 0.501, 0.5207], ["Ga", 0.4991, 0.8327, 0.5201], ["Ga", 0.4998, 0.3326, 0.5204], ["Ga", 0.6661, 0.6657, 0.5194], ["Ga", 0.8336, 0.0006, 0.5193], ["Ga", 0.6671, 0.1679, 0.5197], ["Ga", 0.8343, 0.4997, 0.5204], ["Ga", 0.0008, 0.833, 0.5198], ["Ga", 0.0003, 0.3338, 0.5202], ["N", 0.0, 0.5, 0.507], ["N", 0.1667, 0.8333, 0.507], ["N", 0.0, 0.0, 0.507], ["N", 0.1667, 0.3333, 0.507], ["N", 0.3333, 0.6667, 0.507], ["N", 0.3333, 0.1667, 0.507], ["N", 0.5, 0.5, 0.507], ["N", 0.6667, 0.8333, 0.507], ["N", 0.5, 0.0, 0.507], ["N", 0.6667, 0.3333, 0.507], ["N", 0.8333, 0.6667, 0.507], ["N", 0.8333, 0.1667, 0.507], ["Ga", 0.0, 0.5, 0.467], ["Ga", 0.1667, 0.8333, 0.467], ["Ga", 0.0, 0.0, 0.467], ["Ga", 0.1667, 0.3333, 0.467], ["Ga", 0.3333, 0.6667, 0.467], ["Ga", 0.3333, 0.1667, 0.467], ["Ga", 0.5, 0.5, 0.467], ["Ga", 0.6667, 0.8333, 0.467], ["Ga", 0.5, 0.0, 0.467], ["Ga", 0.6667, 0.3333, 0.467], ["Ga", 0.8333, 0.6667, 0.467], ["Ga", 0.8333, 0.1667, 0.467], ["N", 0.1667, 0.6667, 0.454], ["N", 0.3333, 1.0, 0.454], ["N", 0.1667, 0.1667, 0.454], ["N", 0.3333, 0.5, 0.454], ["N", 0.5, 0.8333, 0.454], ["N", 0.5, 0.3333, 0.454], ["N", 0.6667, 0.6667, 0.454], ["N", 0.8333, 1.0, 0.454], ["N", 0.6667, 0.1667, 0.454], ["N", 0.8333, 0.5, 0.454], ["N", 0.0, 0.8333, 0.454], ["N", 1.0, 0.3333, 0.454], ["Ga", 0.1667, 0.6667, 0.414], ["Ga", 0.3333, 1.0, 0.414], ["Ga", 0.1667, 0.1667, 0.414], ["Ga", 0.3333, 0.5, 0.414], ["Ga", 0.5, 0.8333, 0.414], ["Ga", 0.5, 0.3333, 0.414], ["Ga", 0.6667, 0.6667, 0.414], ["Ga", 0.8333, 1.0, 0.414], ["Ga", 0.6667, 0.1667, 0.414], ["Ga", 0.8333, 0.5, 0.414], ["Ga", 0.0, 0.8333, 0.414], ["Ga", 1.0, 0.3333, 0.414], ["N", 0.0, 0.5, 0.4009], ["N", 0.1667, 0.8333, 0.4009], ["N", 0.0, 0.0, 0.4009], ["N", 0.1667, 0.3333, 0.4009], ["N", 0.3333, 0.6667, 0.4009], ["N", 0.3333, 0.1667, 0.4009], ["N", 0.5, 0.5, 0.4009], ["N", 0.6667, 0.8333, 0.4009], ["N", 0.5, 0.0, 0.4009], ["N", 0.6667, 0.3333, 0.4009], ["N", 0.8333, 0.6667, 0.4009], ["N", 0.8333, 0.1667, 0.4009], ["Ga", 0.0, 0.5, 0.3609], ["Ga", 0.1667, 0.8333, 0.3609], ["Ga", 0.0, 0.0, 0.3609], ["Ga", 0.1667, 0.3333, 0.3609], ["Ga", 0.3333, 0.6667, 0.3609], ["Ga", 0.3333, 0.1667, 0.3609], ["Ga", 0.5, 0.5, 0.3609], ["Ga", 0.6667, 0.8333, 0.3609], ["Ga", 0.5, 0.0, 0.3609], ["Ga", 0.6667, 0.3333, 0.3609], ["Ga", 0.8333, 0.6667, 0.3609], ["Ga", 0.8333, 0.1667, 0.3609], ["N", 0.1667, 0.6667, 0.3479], ["N", 0.3333, 1.0, 0.3479], ["N", 0.1667, 0.1667, 0.3479], ["N", 0.3333, 0.5, 0.3479], ["N", 0.5, 0.8333, 0.3479], ["N", 0.5, 0.3333, 0.3479], ["N", 0.6667, 0.6667, 0.3479], ["N", 0.8333, 1.0, 0.3479], ["N", 0.6667, 0.1667, 0.3479], ["N", 0.8333, 0.5, 0.3479], ["N", 0.0, 0.8333, 0.3479], ["N", 1.0, 0.3333, 0.3479], ["H", 0.3333, 1.0, 0.327], ["H", 0.1667, 0.1667, 0.327], ["H", 0.3333, 0.5, 0.327], ["H", 0.5, 0.8333, 0.327], ["H", 0.6667, 0.6667, 0.327], ["H", 0.6667, 0.1667, 0.327], ["H", 0.8333, 0.5, 0.327], ["H", 0.0, 0.8333, 0.327], ["H", 1.0, 0.3333, 0.327], ["Ga", 0.0041, 0.5006, 0.0007], ["Ga", 0.1641, 0.8318, 0.0001], ["Ga", 0.0113, 0.0067, 0.9947], ["Ga", 0.1604, 0.3314, 0.0001], ["Ga", 0.3325, 0.6689, 0.0022], ["Ga", 0.3411, 0.1701, 0.9981], ["Ga", 0.4965, 0.5022, 0.0036], ["Ga", 0.6639, 0.8295, 0.9979], ["Ga", 0.4954, 0.9963, 0.0009], ["Ga", 0.6752, 0.331, 0.0043], ["Ga", 0.8256, 0.6602, 0.9998], ["Ga", 0.8309, 0.1633, 0.0003], ["N", 0.1675, 0.6677, 0.0144], ["N", 0.3299, 0.0008, 0.0131], ["N", 0.1737, 0.1693, 0.0119], ["N", 0.3274, 0.499, 0.0138], ["N", 0.5018, 0.8331, 0.0133], ["N", 0.506, 0.3369, 0.0132], ["N", 0.6647, 0.6683, 0.0141], ["N", 0.8368, 0.9961, 0.0101], ["N", 0.6637, 0.1597, 0.0146], ["N", 0.8397, 0.5025, 0.0141], ["N", 0.9948, 0.8323, 0.0108], ["N", 0.9946, 0.3309, 0.014], ["Ga", 0.1665, 0.6669, 0.0536], ["Ga", 0.3326, 0.0004, 0.0528], ["Ga", 0.1675, 0.1663, 0.0519], ["Ga", 0.3314, 0.4994, 0.0536], ["Ga", 0.5011, 0.8336, 0.0531], ["Ga", 0.4998, 0.3329, 0.0533], ["Ga", 0.6673, 0.668, 0.0534], ["Ga", 0.8345, 0.9988, 0.0514], ["Ga", 0.6665, 0.1649, 0.0538], ["Ga", 0.8355, 0.5017, 0.0535], ["Ga", 0.999, 0.834, 0.0516], ["Ga", 0.9992, 0.3332, 0.0532], ["N", 0.0, 0.5, 0.0661], ["N", 0.1667, 0.8333, 0.0661], ["N", 0.0, 0.0, 0.0661], ["N", 0.1667, 0.3333, 0.0661], ["N", 0.3333, 0.6667, 0.0661], ["N", 0.3333, 0.1667, 0.0661], ["N", 0.5, 0.5, 0.0661], ["N", 0.6667, 0.8333, 0.0661], ["N", 0.5, 0.0, 0.0661], ["N", 0.6667, 0.3333, 0.0661], ["N", 0.8333, 0.6667, 0.0661], ["N", 0.8333, 0.1667, 0.0661], ["Ga", 0.0, 0.5, 0.1061], ["Ga", 0.1667, 0.8333, 0.1061], ["Ga", 0.0, 0.0, 0.1061], ["Ga", 0.1667, 0.3333, 0.1061], ["Ga", 0.3333, 0.6667, 0.1061], ["Ga", 0.3333, 0.1667, 0.1061], ["Ga", 0.5, 0.5, 0.1061], ["Ga", 0.6667, 0.8333, 0.1061], ["Ga", 0.5, 0.0, 0.1061], ["Ga", 0.6667, 0.3333, 0.1061], ["Ga", 0.8333, 0.6667, 0.1061], ["Ga", 0.8333, 0.1667, 0.1061], ["N", 0.1667, 0.6667, 0.1192], ["N", 0.3333, 1.0, 0.1192], ["N", 0.1667, 0.1667, 0.1192], ["N", 0.3333, 0.5, 0.1192], ["N", 0.5, 0.8333, 0.1192], ["N", 0.5, 0.3333, 0.1192], ["N", 0.6667, 0.6667, 0.1192], ["N", 0.8333, 1.0, 0.1192], ["N", 0.6667, 0.1667, 0.1192], ["N", 0.8333, 0.5, 0.1192], ["N", 0.0, 0.8333, 0.1192], ["N", 1.0, 0.3333, 0.1192], ["Ga", 0.1667, 0.6667, 0.1592], ["Ga", 0.3333, 1.0, 0.1592], ["Ga", 0.1667, 0.1667, 0.1592], ["Ga", 0.3333, 0.5, 0.1592], ["Ga", 0.5, 0.8333, 0.1592], ["Ga", 0.5, 0.3333, 0.1592], ["Ga", 0.6667, 0.6667, 0.1592], ["Ga", 0.8333, 1.0, 0.1592], ["Ga", 0.6667, 0.1667, 0.1592], ["Ga", 0.8333, 0.5, 0.1592], ["Ga", 0.0, 0.8333, 0.1592], ["Ga", 1.0, 0.3333, 0.1592], ["N", 0.0, 0.5, 0.1722], ["N", 0.1667, 0.8333, 0.1722], ["N", 0.0, 0.0, 0.1722], ["N", 0.1667, 0.3333, 0.1722], ["N", 0.3333, 0.6667, 0.1722], ["N", 0.3333, 0.1667, 0.1722], ["N", 0.5, 0.5, 0.1722], ["N", 0.6667, 0.8333, 0.1722], ["N", 0.5, 0.0, 0.1722], ["N", 0.6667, 0.3333, 0.1722], ["N", 0.8333, 0.6667, 0.1722], ["N", 0.8333, 0.1667, 0.1722], ["Ga", 0.0, 0.5, 0.2122], ["Ga", 0.1667, 0.8333, 0.2122], ["Ga", 0.0, 0.0, 0.2122], ["Ga", 0.1667, 0.3333, 0.2122], ["Ga", 0.3333, 0.6667, 0.2122], ["Ga", 0.3333, 0.1667, 0.2122], ["Ga", 0.5, 0.5, 0.2122], ["Ga", 0.6667, 0.8333, 0.2122], ["Ga", 0.5, 0.0, 0.2122], ["Ga", 0.6667, 0.3333, 0.2122], ["Ga", 0.8333, 0.6667, 0.2122], ["Ga", 0.8333, 0.1667, 0.2122], ["N", 0.1667, 0.6667, 0.2253], ["N", 0.3333, 1.0, 0.2253], ["N", 0.1667, 0.1667, 0.2253], ["N", 0.3333, 0.5, 0.2253], ["N", 0.5, 0.8333, 0.2253], ["N", 0.5, 0.3333, 0.2253], ["N", 0.6667, 0.6667, 0.2253], ["N", 0.8333, 1.0, 0.2253], ["N", 0.6667, 0.1667, 0.2253], ["N", 0.8333, 0.5, 0.2253], ["N", 0.0, 0.8333, 0.2253], ["N", 1.0, 0.3333, 0.2253], ["H", 0.3333, 1.0, 0.2461], ["H", 0.1667, 0.1667, 0.2461], ["H", 0.3333, 0.5, 0.2461], ["H", 0.5, 0.8333, 0.2461], ["H", 0.6667, 0.6667, 0.2461], ["H", 0.6667, 0.1667, 0.2461], ["H", 0.8333, 0.5, 0.2461], ["H", 0.0, 0.8333, 0.2461], ["H", 1.0, 0.3333, 0.2461], ["Ti", 0.7728, 0.7857, 0.854], ["O", 0.5541, 0.5162, 0.698], ["O", 0.1788, 0.8696, 0.6114], ["Ge", 0.1698, 0.667, 0.9489], ["O", 0.6549, 0.093, 0.7787], ["O", 0.6495, 0.1959, 0.6541], ["O", 0.0076, 0.0375, 0.7802], ["O", 0.9116, 0.0331, 0.6788], ["O", 0.044, 0.7202, 0.6858], ["Ti", 0.542, 0.093, 0.6938], ["O", 0.1758, 0.8721, 0.8665], ["O", 0.5138, 0.0301, 0.6074], ["Ti", 0.4221, 0.3333, 0.6891], ["Ti", 0.2779, 0.7073, 0.7446], ["Ti", 0.6416, 0.6992, 0.6919], ["Ge", 0.7982, 0.2576, 0.7853], ["O", 0.6323, 0.4304, 0.9188], ["O", 0.4511, 0.4689, 0.6084], ["O", 0.4164, 0.8026, 0.7695], ["Ge", 0.2344, 0.2917, 0.8416], ["Ge", 0.6541, 0.3553, 0.6448], ["O", 0.2484, 0.4005, 0.8687], ["Ti", 0.3367, 0.3348, 0.6294], ["O", 0.2293, 0.1414, 0.8541], ["O", 0.7797, 0.4146, 0.8676], ["O", 0.6811, 0.6483, 0.8283], ["O", 0.6812, 0.3472, 0.6105], ["O", 0.0889, 0.2504, 0.8212], ["O", 0.6241, 0.9453, 0.649], ["O", 0.7833, 0.6858, 0.8825], ["O", 0.1482, 0.5235, 0.7496], ["O", 0.5253, 0.3014, 0.7548], ["O", 0.3053, 0.389, 0.6632], ["Ge", 0.7449, 0.2367, 0.9424], ["O", 0.0555, 0.9779, 0.9016], ["O", 0.6898, 0.7361, 0.6502], ["O", 0.9546, 0.9077, 0.8464], ["O", 0.4514, 0.5596, 0.9122], ["O", 0.6678, 0.7731, 0.7262], ["Ge", 0.3876, 0.1493, 0.7406], ["O", 0.1911, 0.6032, 0.6704], ["O", 0.0382, 0.5093, 0.9631], ["O", 0.179, 0.0502, 0.6652], ["O", 0.4174, 0.2029, 0.9619], ["O", 0.4736, 0.9747, 0.9642], ["O", 0.5423, 0.2602, 0.6924], ["O", 0.0571, 0.9927, 0.7194], ["Ge", 0.7102, 0.282, 0.8429], ["O", 0.9918, 0.2629, 0.7178], ["Ti", 0.5565, 0.4577, 0.8285], ["Ge", 0.5745, 0.9447, 0.8562], ["O", 0.4692, 0.0592, 0.7281], ["Ge", 0.0648, 0.2127, 0.7865], ["O", 0.9671, 0.848, 0.6486], ["O", 0.8908, 0.3467, 0.9234], ["O", 0.3445, 0.7002, 0.711], ["O", 0.7893, 0.4988, 0.6613], ["O", 0.531, 0.893, 0.8223], ["Ti", 0.2331, 0.7707, 0.6918], ["O", 0.1803, 0.4592, 0.92], ["O", 0.8269, 0.1707, 0.6114], ["O", 0.9805, 0.9743, 0.6086], ["Ti", 0.5781, 0.9074, 0.7868], ["Ti", 0.3068, 0.5521, 0.6824], ["O", 0.7451, 0.5876, 0.966], ["O", 0.9452, 0.256, 0.7732], ["Ge", 0.1019, 0.9802, 0.8675], ["O", 0.9871, 0.1699, 0.9189], ["O", 0.6932, 0.8895, 0.8641], ["O", 0.323, 0.6605, 0.9628], ["Ge", 0.9916, 0.3206, 0.6265], ["Ti", 0.6949, 0.4979, 0.8847], ["Ge", 0.0305, 0.3265, 0.9368], ["Ti", 0.279, 0.8543, 0.8929], ["O", 0.3787, 0.9356, 0.6796], ["O", 0.4649, 0.4835, 0.9652], ["O", 0.8096, 0.1558, 0.9633], ["O", 0.7989, 0.493, 0.7193], ["O", 0.2467, 0.0386, 0.7621], ["O", 0.6132, 0.7716, 0.9614], ["O", 0.9228, 0.7964, 0.7571], ["Ge", 0.8662, 0.6015, 0.6905], ["O", 0.6957, 0.33, 0.9662], ["O", 0.5365, 0.4315, 0.8652], ["O", 0.2791, 0.4374, 0.7121], ["O", 0.6691, 0.5718, 0.7634], ["O", 0.9613, 0.294, 0.6612], ["O", 0.695, 0.8368, 0.7804], ["Ge", 0.0978, 0.1049, 0.9272], ["O", 0.1963, 0.3009, 0.7619], ["O", 0.8323, 0.282, 0.8205], ["O", 0.4833, 0.3288, 0.6495], ["O", 0.8008, 0.4016, 0.7704], ["Ge", 0.1442, 0.3753, 0.7359], ["O", 0.6106, 0.3292, 0.8217], ["Ti", 0.4635, 0.6307, 0.9466], ["O", 0.2794, 0.1605, 0.6109], ["Ge", 0.8925, 0.1746, 0.6895], ["O", 0.1869, 0.6981, 0.9142], ["O", 0.1637, 0.8054, 0.9636], ["O", 0.4824, 0.6908, 0.6698], ["Ge", 0.2878, 0.4073, 0.9034], ["O", 0.3191, 0.9941, 0.9168], ["O", 0.6963, 0.8418, 0.6076], ["Ge", 0.555, 0.7726, 0.6357], ["Ti", 0.0101, 0.9438, 0.6842], ["O", 0.8172, 0.6637, 0.6079], ["O", 0.1389, 0.3119, 0.6129], ["O", 0.433, 0.8612, 0.8784], ["Ge", 0.6531, 0.0855, 0.6287], ["O", 0.1144, 0.2992, 0.9647], ["O", 0.0018, 0.4675, 0.6123], ["O", 0.4081, 0.6987, 0.614], ["O", 0.5954, 0.1572, 0.9227], ["Ge", 0.8286, 0.8054, 0.6249], ["Ge", 0.0668, 0.969, 0.7544], ["Ge", 0.44, 0.078, 0.9425], ["O", 0.829, 0.74, 0.6932], ["Ge", 0.6966, 0.4404, 0.7496], ["O", 0.6254, 0.1219, 0.8599], ["Ge", 0.7446, 0.7518, 0.7567], ["Ti", 0.6043, 0.4303, 0.9536], ["O", 0.2002, 0.7963, 0.7288], ["Ti", 0.1372, 0.9823, 0.6295], ["O", 0.0719, 0.021, 0.9589], ["O", 0.268, 0.2512, 0.9175], ["O", 0.7198, 0.114, 0.6989], ["O", 0.3751, 0.3871, 0.8195], ["O", 0.3187, 0.2135, 0.7156]]}, "definitions": "The barrier for holes is the channel's valence edge less the insulator's, and that for electrons is the insulator's conduction edge less the channel's. By our own rule, the glass's valence edge passes over one filled level for every 20 anions, which in oxides usually puts it 0.2 to 0.7 eV under the highest, and with nitrogen can put it further. Its conduction edge passes over up to as many empty levels that are spread over fewer than ten atoms.", "run_times": ["r²SCAN and HSE06 on the channel's crystal (4 atoms): 11 s on 16 vCPUs (Intel Xeon).", "melt, quench and vibrations of the glass with PET-MAD, 6 runs (111 atoms): 1,982 to 6,441 s each on 4 vCPUs (AMD EPYC).", "r²SCAN relaxation of the glass in the DFT code, 6 runs (111 atoms): 263 to 466 s each on 16 vCPUs (Intel Xeon).", "levels of the glass in the DFT code, once with HSE06 and twice with dielectric-dependent PBE0, 6 runs (111 atoms): 652 to 843 s each on 16 vCPUs (Intel Xeon).", "melt and quench of the insulator on the channel with PET-MAD, 10 runs (297 atoms): 1,392 to 2,674 s each on 16 vCPUs (AMD EPYC).", "r²SCAN relaxation of the stack in the DFT code, 10 runs (387 atoms): 371 to 1,513 s each on 16 vCPUs (AMD EPYC, Intel Xeon)."]}